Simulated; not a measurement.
{"formula": "ZnGa2SiAs4", "space_group": "I-42m", "property": "point defect", "of": {"defect": "Li on Zn's site"}, "method": {"name": "r²SCAN supercell at one k-point, searched from several starting structures in PBEsol, corrected for its size, and set against HSE06's band edges", "program": "VASP 6.6.1, with our DFT code for the band edges and the permittivity, and pydefect 0.10.1 for the correction", "known_error": "Twenty-four acceptors' levels were 0.26 eV from measured ones on average, and mostly too deep; formation energies were 0.5 eV off for Schottky and Frenkel pairs, nearly all in halides, and a like calculation of neutral oxygen vacancies was 0.8 eV off."}, "notes": ["Charges from +1 to −1 were calculated, in a supercell of 48 atoms whose images lie 10.5 Å apart. There, at one mean-value k-point, away from Γ, VASP relaxed six defect structures with PBEsol, and then, with r²SCAN, the best at each charge that the defect held. A relaxation stops, often at its first step in the second functional, once it is predicted to gain under 4 meV more in the first or 8 meV in the second, and that gain is counted. One that runs out of steps may have up to 50 meV left. The size correction (after Kumagai and Oba) uses a static permittivity of 13.1.", "Only the nearest neighbours are listed, so longer bonds may be left out.", "The remaining notes are on the crystal's structure and ground state.", "The gap in r²SCAN is typically 20 to 30% too narrow, by our tests."], "values": {"host_band_gap_eV": 1.68, "stable_charges": [0, -1], "transition_levels": [{"charges": "0/-1", "above_valence_band_eV": 0.02, "below_conduction_band_eV": 1.66, "kind": "shallow acceptor"}], "formation_energy_with_fermi_level_at_valence_band_top_eV": {"0": 0.91, "-1": 0.94}, "formation_energy_with_fermi_level_in_mid_gap_eV": 0.1, "growth_for_these_energies": {"favours_the_defect": "most", "chemical_potentials_from_elements_at_0_K_eV": {"Li": -1.17, "Zn": -0.75}, "in_equilibrium_with": ["solid GaAs from the Materials Project", "solid SiAs (structure by analogy)", "solid Li₃Si₃As₇ (structure by analogy)", "solid Li₂SiAs₂ from our own calculations"]}}, "structure": {"cell": {"a": 5.637, "c": 11.126}, "sites": [["Zn", "2a", 0, 0, 0], ["Ga", "4d", 0, 0.5, 0.25], ["Si", "2b", 0, 0, 0.5], ["As", "8i", 0.2435, 0.2435, 0.3781]], "relaxed_in": "r²SCAN", "starting_structure": "a calculated one from the Alexandria database"}, "ground_state": {"method": "r²SCAN", "program": "our DFT code", "energy_above_hull_meV_per_atom": 1, "magnetic_order": "none"}, "notes_on_the_results": {"notes": ["Aligned by the mean electrostatic potential, HSE06's valence-band top lies 0.19 eV below r²SCAN's, and its conduction-band bottom 0.22 eV above r²SCAN's, whose gap is 1.27 eV with the supercell's settings. Unless it is said below, a deep level stays put while those edges move, so its depth changes by that edge's shift.", "The level (0/−1) is shallow: no deeper state of its hole was found by a search that began in PBEsol, and a hydrogen-like model with a calculated band mass of 0.29 free-electron masses binds it by roughly 0.023 eV.", "At a charge of −1, it has 4 As at 2.44 Å, where Zn had 4 As at 2.45 Å.", "With the Fermi level less than 0.74 eV below the conduction-band bottom its energy is below zero, so it would form until it had pushed the Fermi level back."]}, "run_times": {"this_property": ["Our DFT code, r²SCAN single point (8 atoms, 75 k-points): 11 s on 4 vCPUs (AMD EPYC).", "Our DFT code, HSE06 single point with band energies (8 atoms, 5×5×5 k-mesh, bands at 3 k-points): 82 s on 16 vCPUs (AMD EPYC).", "Our DFT code, r²SCAN single point with band energies (8 atoms, 5×5×5 k-mesh, bands at 4 k-points): 11 s on 4 vCPUs (AMD EPYC).", "Our DFT code, r²SCAN DFPT Γ-point phonons, permittivity and Born charges with their ground state (8 atoms, 147 k-points, 8×8×8 k-mesh for the density and further k-points of its own for the field's response): 42 s on 16 vCPUs (AMD EPYC).", "pydefect, finite-size charge corrections, 5 runs: 2 to 8 s each on 4 vCPUs (AMD EPYC), summing to 19 s.", "Its runs, timed or not, include those on the perfect crystal, and any on an element, but not those behind its hull of competing phases."]}}